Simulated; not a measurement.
{"formula": "Tl2Pb2OsO6", "space_group": "C2/m", "property": "magnetic ground state among collinear orders", "method": {"name": "r²SCAN", "program": "dft", "known_error": "On oxides and halides that come out as metals without a U in our tests, it told rightly whether a magnet has a net moment or is an antiferromagnet in 25 of 44, and gave moments to 32 of 38 that have no magnetic order. Its competing phases and elements may have used any of our builds. Put on one zero, their energies agreed within 0.13 meV per atom in nine of ten, but about one magnetic run in fifty ended in another state."}, "notes": ["The moments are spins alone, and a site's is that within a sphere whose radius is about 0.4 of its atom's shortest bond. That holds only a third to three quarters of a 4d or 5d ion's spin.", "A label such as O1 counts that element's sites, in the structure's order.", "The values with spin–orbit coupling rest on a further run, with no atom moved and the spins started along c. All the others leave it out.", "The polarisation is averaged over about 0.1 eV.", "Without a U, r²SCAN can turn an insulating oxide or halide with moments into a metal.", "The magnetic orders were compared without spin–orbit coupling, which is strong on Os, and can change which is lowest.", "r²SCAN can give a metal moments that are too large, or that the real one lacks, and can choose the wrong order."], "caution": "Some of these results are doubtful; see the notes after them.", "structure": {"cell": {"a": 6.409, "b": 10.081, "c": 6.385, "beta": 103.62}, "sites": [["Tl", "4g", 0, 0.1714, 0], ["Pb", "4h", 0, 0.3361, 0.5], ["Os", "2c", 0, 0, 0.5], ["O", "4i", 0.1694, 0, 0.2857], ["O", "8j", 0.1795, 0.1412, 0.6554]], "relaxed_in": "r²SCAN", "starting_structure": "a calculated one from the Alexandria database"}, "values": {"magnetic_order": "ferromagnetic", "kind_of_order_is_decided_in_this_method": true, "net_moment_μB_per_formula_unit": 2.0, "magnetisation_T": 0.12, "site_moments_μB": {"Os": 0.94, "O1": 0.06, "O2": 0.06}, "spin_polarisation_at_fermi_level_percent": 100, "whole_band_gap_of_the_insulating_spin_eV": 1.2, "with_spin_orbit": {"sizes_of_spin_moments_μB": {"Os": 0.87}, "net_spin_moment_μB_per_formula_unit": 1.87}, "without_it_on_the_same_k_points": {"sizes_of_spin_moments_μB": {"Os": 0.94}, "net_spin_moment_μB_per_formula_unit": 2.0}, "list_of_orders": [{"order": "parallel spins", "energy_meV_per_magnetic_atom": 0}, {"order": "spins opposed in none of the Os–Os pairs at 5.97 Å and half at 6.39 Å", "energy_meV_per_magnetic_atom": 8.8}, {"order": "spins opposed in none of the Os–Os pairs at 5.97 Å and all at 6.39 Å", "energy_meV_per_magnetic_atom": 20}, {"order": "spins opposed in all of the Os–Os pairs at 5.97 Å and none at 6.39 Å", "energy_meV_per_magnetic_atom": 37}]}, "ground_state": {"method": "r²SCAN", "program": "dft", "energy_above_hull_meV_per_atom": 75}, "notes_on_the_results": {"notes": ["By their coarse meshes of k-points, the list's energies can be several meV off.", "This is the lowest state found from eight collinear starts. The list's distances and energies, per Os, are from rougher runs with fewer k-points, on the structure relaxed from parallel spins. With the two compared states relaxed and with the full k-points, the best other state of short period (spins opposed in none of the pairs at 5.97 Å and all at 6.39 Å) lies 14.9 meV per Os higher. An order that turns over less often, as with two layers up and two down, or unevenly, as with one spin in four, lies closer to parallel spins, at +8.2 meV per Os with the full k-points, but isn't counted as the best other state. The list leaves out further states, from +48 up.", "It is a half-metal, with its gap in the minority spin."]}}